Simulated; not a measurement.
{"formula": "Ru(TeO3)2", "space_group": "P2_1/c", "property": "lattice thermal conductivity", "of": {"temperature_K": 600}, "method": {"name": "the phonons' Boltzmann equation with three-phonon, four-phonon and isotope scattering but none by spins, and wave-like tunnelling between branches, on forces from r²SCAN", "program": "The DFT code, phono3py 4.13 and FourPhonon 1.3, with our own scripts for the force constants", "known_error": "In our test of r²SCAN near 300 K on 44 crystals that are bonded in three dimensions, it lay typically 13% above single crystals' measured values and 50% above polycrystals', and one in ten was off by a factor of 2. None of those was a metal or a magnet, or held hydrogen."}, "notes": ["The crystal is taken as perfectly ordered, and any mixing of its elements on one kind of site, as in a solid solution, would usually lower the conductivity, and greatly if their masses differ widely.", "The conductivity is a mean over directions, for the perfect lattice as it is at 0 K, whether or not that survives to this temperature.", "The force constants were fitted to the forces in 40 randomly displaced supercells, with Born charges found by perturbation theory with PBEsol+U, on the crystal as relaxed in that, with a U of 3.5 eV on Ru.", "The forces are those of the antiferromagnetic state that was calculated, at 0 K. Heat that the spins carry is left out, and so is their scattering of phonons. That scattering would lower the lattice's part, above all where the spins are disordered. In our test at 300 K, MnF₂, MnO and MnTe, and NiO and Fe₂O₃ with a U, came out at 0.7 to 1.4 times their measured conductivities, but Cr₂O₃ at 3.4 times.", "The strongest bonds set the cubic forces' share, which says little of a loosely held atom.", "The carriers' medians are weighted by the heat that each mode carries, and that of the free path needn't be the product of the other two. These medians follow whichever modes still carry the heat, so more scattering can raise them.", "The carriers' speed along a direction is only its part that way, and the figures that name no direction are of the mean.", "Branches are counted from the lowest at each wavevector.", "The phonons' mesh has 385 wavevectors, and a listed mode's share of the heat is that of all its equivalent wavevectors together. The modes nearest Γ also stand for the longer waves that the mesh misses, so their shares, and those of the lowest frequencies, depend on the mesh. The four-phonon rates are sampled at random, so the lifetime and share of a mode that is scattered mostly that way can be far off.", "Tunnelling between branches is in the conductivity, and is left out of the shares of the heat and of the medians.", "An element's sites are numbered in the order in which the structure lists them.", "The heat capacity and the diffusivity too are the vibrations' alone.", "Wavevectors q are in the reciprocal axes of the conventional cell.", "The values leave out spin–orbit coupling.", "The remaining notes are on the crystal's structure and ground state.", "The magnetic orders were compared without spin–orbit coupling, which is strong on Ru, and can change which is lowest.", "r²SCAN can choose the wrong magnetic order, or give one to a crystal that really has none."], "caution": "The crystal's structure or ground state is in some doubt; see the notes after the results.", "structure": {"cell": {"a": 5.402, "b": 7.105, "c": 9.17, "beta": 123.76}, "sites": [["Ru", "2a", 0, 0, 0], ["Te", "4e", 0.3122, 0.1585, 0.7903], ["O", "4e", 0.1869, 0.0881, 0.2468], ["O", "4e", 0.2757, 0.7145, 0.5845], ["O", "4e", 0.3067, 0.1516, -0.0032]], "relaxed_in": "r²SCAN", "starting_structure": "a calculated one from the Open Quantum Materials Database"}, "values": {"conductivity_W_per_m_K": 2.3, "conductivity_by_axis_W_per_m_K": {"a": 3.3, "b": 1.4, "c": 2.1}, "principal_conductivities_W_per_m_K": [1.4, 2.0, 3.4], "isotopically_pure_conductivity_W_per_m_K": 2.3, "conductivity_in_100_nm_grains_W_per_m_K": 1.8, "conductivity_by_axis_within_one_100_nm_grain_W_per_m_K": {"a": 2.7, "b": 1.2, "c": 1.8}, "frequency_below_which_heat_is_carried_in_100_nm_grains_cm-1": {"50%": 47, "90%": 187}, "percent_of_heat_by_the_lowest_three_branches_in_100_nm_grains": 62, "lattice_thermal_diffusivity_mm2_per_s": 0.96, "isochoric_heat_capacity_MJ_per_m3_K": 2.35, "heat_carriers": {"median_free_path_nm": 18, "median_speed_km_per_s": 2.1, "median_lifetime_ps": 7.6, "percent_of_heat_capacity_that_carries_half_the_heat": 1.0}, "heat_carriers_along_the_best_direction": {"median_speed_km_per_s": 1.7, "median_lifetime_ps": 7.0, "percent_of_heat_capacity_that_carries_half_the_heat": 0.8}, "heat_carriers_along_the_worst_direction": {"median_speed_km_per_s": 1.3, "median_lifetime_ps": 8.5, "percent_of_heat_capacity_that_carries_half_the_heat": 0.52}, "frequency_below_which_heat_is_carried_cm-1": {"50%": 38, "90%": 125}, "percent_of_heat_by_frequency_cm-1": {"0 to 25": 24, "25 to 50": 39, "50 to 75": 15, "75 to 100": 8, "100 to 125": 3, "125 to 150": 0, "150 to 175": 1, "175 to 200": 2, "200 to 225": 1, "225 to 250": 1, "over 250": 5}, "percent_of_heat_by_branch": {"1": 26, "2": 21, "3": 23, "4": 5, "5": 4, "6": 3, "7 to 54": 18}, "modes_that_carry_the_most_heat": [{"branch": 3, "at": "q = (1/11, 0, −1/5)", "equivalent_wavevectors": 2, "frequency_cm-1": 29, "speed_km_per_s": 4.3, "lifetime_ps": 27, "percent_of_heat": 3.9}, {"branch": 3, "at": "q = (1/11, 0, 0)", "equivalent_wavevectors": 2, "frequency_cm-1": 31, "speed_km_per_s": 4.6, "lifetime_ps": 19, "percent_of_heat": 2.7}, {"branch": 3, "at": "q = (1/11, 1/7, 0)", "equivalent_wavevectors": 4, "frequency_cm-1": 37, "speed_km_per_s": 4.0, "lifetime_ps": 13, "percent_of_heat": 2.4}, {"branch": 1, "at": "q = (0, 1/7, 1/5)", "equivalent_wavevectors": 4, "frequency_cm-1": 12, "speed_km_per_s": 2.3, "lifetime_ps": 27, "percent_of_heat": 1.7}, {"branch": 3, "at": "q = (1/11, 1/7, −1/5)", "equivalent_wavevectors": 4, "frequency_cm-1": 34, "speed_km_per_s": 3.4, "lifetime_ps": 12, "percent_of_heat": 1.7}, {"branch": 2, "at": "q = (1/11, 0, 0)", "equivalent_wavevectors": 2, "frequency_cm-1": 15, "speed_km_per_s": 2.5, "lifetime_ps": 40, "percent_of_heat": 1.7}, {"branch": 1, "at": "q = (1/11, 1/7, −1/5)", "equivalent_wavevectors": 4, "frequency_cm-1": 11, "speed_km_per_s": 2.1, "lifetime_ps": 30, "percent_of_heat": 1.6}, {"branch": 3, "at": "q = (0, 1/7, 0)", "equivalent_wavevectors": 2, "frequency_cm-1": 18, "speed_km_per_s": 2.5, "lifetime_ps": 39, "percent_of_heat": 1.6}], "heat_capacity_weighted_anharmonic_linewidth_percent_of_frequency": 3.8, "cubic_forces_at_classical_thermal_displacements_percent_of_harmonic": 22, "four_phonon_percent_of_heat_carrying_phonons_scattering": 25, "tunnelling_percent_of_conductivity": 16}, "ground_state": {"method": "r²SCAN", "program": "dft", "energy_above_hull_meV_per_atom": 39, "magnetic_order": "antiferromagnetic"}, "notes_on_the_results": {"notes": ["The direction of the lowest principal value lies along b.", "The conductivity would be 34% higher without four-phonon scattering, and unchanged in the relaxation-time approximation.", "Our own correction for the longest sound waves, which phono3py's mesh samples poorly, gives 11% of the conductivity.", "The grains' walls are taken to scatter every phonon. The conductivity in grains includes 0.35 W/(m K) of tunnelling, which was calculated again with the walls' scattering added to the modes' widths. The values by axis within one grain include tunnelling.", "Tunnelling isn't calculated again for the mean values without four-phonon scattering and with one isotope of each element, but is held at 0.35 W/(m K).", "By the fitted force constants, the lowest optical mode at Γ is 52 cm⁻¹, with 71% of its kinetic energy on Te and 29% on O (14% on O1 and 12% on O2); and the lowest mode of the waves that double the cell, at q = (0, 1/2, 0), is 33 cm⁻¹, with 56% of its kinetic energy on Te, 23% on O and 22% on Ru. Under 40 cm⁻¹ the fit can be off by tens of cm⁻¹, and can hide a weak instability. A mode can be low because its atoms are heavy, so these shares needn't show which atom is held most loosely.", "A separate calculation of its harmonic spectrum, by frozen waves, found no imaginary mode at its own wavevectors.", "The remaining notes are on the crystal's structure and ground state.", "Without a U, the gap in r²SCAN of a compound with moments on an open d shell can be several times too narrow."]}, "run_times": {"this_property": ["Drawing of randomly displaced supercells: 4 s on 4 vCPUs (Intel Xeon).", "r²SCAN single point, 44 runs (spin-polarised): from 47 s (108 atoms, 4 k-points) to 4.7 min (180 atoms, 2×2×2 k-mesh) on 16 vCPUs (AMD EPYC), summing to 79 min.", "PBEsol+U single point, 3 runs (36 atoms, spin-polarised): from 8 s (24 k-points) to 21 s (72 k-points) on 16 vCPUs (AMD EPYC), summing to 41 s.", "PBEsol+U search for the lowest filling of the orbitals (36 atoms, 6 k-points, spin-polarised, light settings): 2.9 min on 4 vCPUs (AMD EPYC).", "PBEsol+U relaxation, 2 runs (36 atoms, 24 k-points, spin-polarised): 15 s (2 steps) and 32 s (11 steps) on 16 vCPUs (AMD EPYC).", "PBEsol+U single point with band energies, 2 runs (36 atoms, 72 k-points, spin-polarised): 28 s (bands at 15 k-points) and 45 s (bands at 54 k-points) on 16 vCPUs (AMD EPYC).", "PBEsol+U DFPT permittivity and Born charges with their ground state (36 atoms, 32 k-points, further k-points of its own for the field's response, spin-polarised): 82 s on 16 vCPUs (AMD EPYC).", "phono3py and FourPhonon, phonon Boltzmann transport with three-phonon scattering and randomly sampled four-phonon processes, after a fit of force constants to given forces (18 atoms, 385 three-phonon q-points): 5.2 min on 16 vCPUs (Intel Xeon).", "Together these used 24 vCPU-hours."]}}